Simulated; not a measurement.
{"formula": "SnSeS", "space_group": "P6_3mc", "property": "electric field gradients and quadrupole couplings", "method": {"name": "r²SCAN+rVV10", "program": "dft", "known_error": "In our tests on 74 crystals, 83 quadrupole couplings of various elements lay typically 10% from the measured ones, and within 25% four times in five, though small ones can be far off."}, "notes": ["The gradients are for atoms at rest. Vzz is the tensor's principal value of largest size. A coupling is the size of eQVzz/h, for the isotope's tabulated quadrupole moment Q (Stone, IAEA, INDC(NDS)-0833, 2021).", "Spin–orbit coupling is left out, which can move the gradients at and beside Sn. In our tests it moved some heavy elements' by next to nothing, and Bi's in Bi₂Se₃ by over half.", "The remaining notes are on the crystal's structure and ground state.", "With spin–orbit coupling a gap in r²SCAN+rVV10 is usually too narrow, so it needn't be nearer the real one than the gap without."], "caution": "The crystal's structure or ground state is in some doubt; see the notes after the results.", "values": {"sites": {"Sn": {"Vzz_1e21_V_per_m2": 0.62, "asymmetry": 0.0}, "Se": {"Vzz_1e21_V_per_m2": -5.41, "asymmetry": 0.0}, "S": {"Vzz_1e21_V_per_m2": -5.94, "asymmetry": 0.0, "Vzz_axis": "along c", "isotope": "33S", "quadrupole_coupling_size_MHz": 9.97, "highest_NQR_line_MHz": 4.98}}}, "structure": {"cell": {"a": 3.743, "c": 12.249}, "sites": [["Sn", "2b", "1/3", "2/3", 0], ["Se", "2b", "1/3", "2/3", 0.3701], ["S", "2a", 0, 0, 0.1184]], "relaxed_in": "r²SCAN+rVV10", "starting_structure": "a calculated one from the Open Quantum Materials Database"}, "ground_state": {"method": "r²SCAN+rVV10", "program": "dft", "energy_above_hull_meV_per_atom": 15, "magnetic_order": "none"}, "notes_on_the_results": {"notes": ["By Löwdin's projections, S's p orbital along the axis of Vzz holds 1.64 electrons, and the two across it 1.46 each on average. These counts move charge from anions to cations, so they compare only between sites with like neighbours, and to about 0.03 electron. In our tests an imbalance of under 0.2 electron followed the gradient poorly.", "The remaining notes are on the crystal's structure and ground state.", "Another structure of this formula, one from OQMD in space group Pmn2_1, lies 10 meV per atom below the crystal.", "At its size, the gap in r²SCAN+rVV10 is typically 20 to 40% too narrow, by our tests, and can be under half the real one."]}, "run_times": {"this_property": ["r²SCAN+rVV10 single point with electric field gradients (6 atoms, 300 k-points): 9 s on 4 vCPUs (AMD EPYC).", "r²SCAN+rVV10 single point (6 atoms, 300 k-points): 10 s on 4 vCPUs (AMD EPYC).", "Together these used 76 vCPU-seconds."]}}